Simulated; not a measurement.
{"title": "CH₂* → CH* + H*, bridging neighbouring atoms of two dimers in one row (Ge and Ge) on Si(001)-2×1, with its top layer of Ge", "sort": "decomposition of an adsorbed fragment", "process": "epitaxy on Si from the vapour, or its doping, pretreatment or contamination", "equation": "CH₂* → CH* + H*", "surface": "Si(001)-2×1, with its top layer of Ge: rows of dimers, eight to a cell. It is clean but for the reacting site. The site is neighbouring atoms of two dimers in one row (Ge and Ge), which the group bridges. In the equation, * marks a group on the surface.", "series": [{"series": "decomposition of an adsorbed fragment, as the reaction changes (crystal: Si; face: (001)-2×1; cover of the other sites: none; top layers: with its top layer of Ge; bridging neighbouring atoms of two dimers in one row (Ge and Ge))", "what_changes": "the reaction", "here": "CH₂* → CH* + H*"}, {"series": "decomposition of an adsorbed fragment, as the site changes (reaction: CH₂* → CH* + H*; crystal: Si; face: (001)-2×1; cover of the other sites: none; top layers: with its top layer of Ge)", "what_changes": "the site", "here": "bridging neighbouring atoms of two dimers in one row (Ge and Ge)"}, {"series": "decomposition of an adsorbed fragment, as the top layers change (reaction: CH₂* → CH* + H*; crystal: Si; face: (001)-2×1; cover of the other sites: none; site: neighbouring atoms of two dimers in one row, bridged)", "what_changes": "the top layers", "here": "with its top layer of Ge, bridging neighbouring atoms of two dimers in one row (Ge and Ge)"}], "method": {"slab": "The slab has 7 atomic layers, and was built at the bulk's r²SCAN+rVV10 lattice constants. Its lowest two layers are held, as is the underside's ending of H. The top's reconstruction and cover were chosen, and weren't tested against others. For this record DFT relaxed all but the 64 held atoms of the slab's 147 (Ge₁₆Si₉₆CH₃₄), in a periodic cell of 15.37 by 15.37 Å at 90° (2.36 nm²) that is 22.5 Å high. Any DFT that went into making the slab beforehand, as for its lattice constants, was done in our DFT code, another plane-wave PAW code.", "dft": "Plane-wave PAW DFT in VASP 6.6.1, with a cutoff of 500 eV, the single k-point (0.25, 0.25), Gaussian smearing of 0.02 eV and a dipole correction. The PAW datasets are VASP's C_GW_new, Ge_d, H_GW and Si, whose projectors are applied in real space on slabs. Structures were converged on r²SCAN+rVV10's own forces, to 0.03 eV/Å unless a doubt says otherwise, by our optimiser, in which a learned potential only chooses the next point. Each energy is then a single point from a fresh start, with its total moment held at a whole number. Where a closed shell on a slab had orbitals that polarise easily, or a narrow gap, a start with opposed moments was tried too, and a triplet if that won, if the gap was narrow or, in r²SCAN+rVV10, if one atom had filled and empty levels close together. A molecule with a small gap was tried at other total moments. Other methods began from r²SCAN+rVV10's moments, and on a slab kept an open shell's total. The lowest state is given, and that search can miss a lower one. The values in HSE06-D3(BJ), rev-vdW-DF2 and RPBE are such single points on r²SCAN+rVV10's structures, and not those methods' own minima or saddles. RPBE has no dispersion term, so can put a state that dispersion binds, as it does a large adsorbed molecule, far too high. Short launches in RPBE start each run, seed its spins, and print the charges of r²SCAN+rVV10's orbitals, which they then hold still. Their energies and forces, of which VASP can warn, aren't used.", "search": "Paths were searched with the potential PET-MAD (PET-MAD-S 1.6, learned from r²SCAN without spin), with D3(BJ) added. From 4 choices of reacting atoms it relaxed 98 poses with the bonds half made, tried to climb from 4 of them to saddles, and drove the bonds from 10 other starts, and found 11 paths, repeats included. The choices were of these sorts: the group's H moves to a surface Ge atom that is bonded to its site; the group's H moves to a surface Ge atom that is three or more bonds from its site. 3 of the lowest paths were then tried in DFT. The record gives one that runs downhill from the gas if there is one, and otherwise the lowest, preferring those without side reactions. Each saddle has a negative curvature in DFT, and was followed down on both sides. A lower path, or another reaction altogether, may exist.", "zero_point_terms": "They are harmonic, from the vibrations of 9 atoms at and around the reacting bonds, with all the others held. Each is for r²SCAN+rVV10's own states, and needn't suit a method whose value is between others. DFT's are from central differences of 0.03 Å, which soften the turning of an X–H, so that a free H₂'s or HF's reads up to about 200i cm⁻¹. "}, "known_errors": ["This sort of step missed our check against measurements. Against a barrier that we estimated from the measured lifetime of SiH₃ on Si(001) and an assumed prefactor, with zero-point terms added and the lowest of our mechanisms, r²SCAN+rVV10 was 0.34 eV too low (36% of its size). On the same structures the error was 0.34 eV (37%) in HSE06-D3(BJ), 0.53 eV (56%) in rev-vdW-DF2, 0.40 eV (43%) in RPBE. These checks, and any counts of repeated searches, are from calculations in our DFT code, another code. On our DFT code's structures for 81 cases, VASP's barriers and energies differed from that code's by a mean 0.016 eV in r²SCAN+rVV10 (1.4% of their mean size), by 0.009 eV or less in HSE06-D3(BJ) and RPBE (under 1%), and by 0.031 eV in rev-vdW-DF2 (3%). In the 38 quickest of 64 cases that were repeated whole, r²SCAN+rVV10's values differed by a median 0.013 eV (1%). But three of those searches ended with another path or site, and had values up to fourfold, or 1.5 eV, apart.", "In 94 random steps of this kind, a second search with two to four times the tries found a path more than 0.1 eV lower, or one with no barrier, in 6, where barriers averaged 1.0 eV. Six slower ones hadn't ended, and neither search can find a mechanism that wasn't among its routes.", "In our DFT code, a finer k-mesh moved barriers and reaction energies by under 0.01 eV on average (under 1%), and by 0.17 eV at most.", "Energies are electronic ones, extrapolated to no smearing, with no zero-point, thermal or entropy terms and no spin–orbit coupling. They hold for this slab and coverage, and the slab's size wasn't varied for this case."], "doubts": ["Some of these results are doubtful; see the notes after them."], "reacting_bonds": {"site_and_mechanism": "the group's H moves to a surface Ge atom that is three or more bonds from its site", "bonds_to_form": ["H146–Ge14"], "bonds_to_break": ["C145–H146"]}, "outcome": "One saddle was found on the path.", "values": [{"quantity": "barrier", "definition": "The energy of the saddle less that of the surface before the step.", "eV": {"r²SCAN+rVV10": 2.51, "HSE06-D3(BJ)": 2.71, "rev-vdW-DF2": 2.36, "RPBE": 2.41}, "agreement": "The slab's 3 methods with dispersion span 0.35 eV, or 14% of r²SCAN+rVV10's value.", "zero_point_term_to_add_eV": {"r²SCAN+rVV10": -0.2}}, {"quantity": "reverse barrier", "definition": "The energy of the saddle less that of the path's end.", "eV": {"r²SCAN+rVV10": 1.02, "HSE06-D3(BJ)": 1.06, "rev-vdW-DF2": 0.68, "RPBE": 0.72}, "agreement": "The slab's 3 methods with dispersion span 0.38 eV, or 37% of r²SCAN+rVV10's value.", "zero_point_term_to_add_eV": {"r²SCAN+rVV10": -0.05}}, {"quantity": "reaction energy", "definition": "The energy of the path's end less that of the surface before the step. It's negative where the step releases energy. The product is the minimum in which this path ends, relaxed again from a start with unpaired spins, and may not be the lowest.", "zero_point_term_to_add_eV": {"r²SCAN+rVV10": -0.14}}, {"quantity": "reaction energy to the lowest product found", "definition": "The same equation's energy, to the lowest product of a separate search over sites and conformers, which a learned potential proposed and DFT relaxed. No path to that product was calculated. This case's series take this value. Its route or site, before it relaxed: the group's H moves to a surface Ge atom that is bonded to its site. In it Ge12 is bonded to H147, Si28, Si24 and Ge11; C145 is bonded to H146, Si27, Ge15 and Ge11; H147 is bonded to Ge12.", "eV": {"r²SCAN+rVV10": 0.3, "HSE06-D3(BJ)": 0.44, "rev-vdW-DF2": 0.29, "RPBE": 0.28}, "agreement": "The slab's 3 methods with dispersion agree on the sign, and span 0.15 eV, or 50% of r²SCAN+rVV10's value. RPBE, without dispersion, has the same sign as r²SCAN+rVV10."}], "rate_constants": {"about": "log₁₀ of rates in s⁻¹ over one saddle at one site, by harmonic transition-state theory. Each takes its method's energies, and r²SCAN+rVV10's quantum vibrations of the atoms that the zero-point terms cover, with those under 50 cm⁻¹ raised to that. The spread is that of the methods with dispersion. It isn't the whole error, since tunnelling, other paths, anharmonic motion and the other atoms' entropy are left out. None is given where a barrier is too low for the theory, or from a molecule that the method binds by under 3kT. They haven't been checked against measurements, and aren't rates of growth or etching.", "tables": [{"of": "From the surface before the step over the saddle.", "rates": [{"celsius": 400, "log10_per_second": {"r²SCAN+rVV10": -4.3, "HSE06-D3(BJ)": -5.8, "rev-vdW-DF2": -3.2, "RPBE": -3.5}, "spread_in_decades": 2.6}, {"celsius": 600, "log10_per_second": {"r²SCAN+rVV10": -0.2, "HSE06-D3(BJ)": -1.3, "rev-vdW-DF2": 0.6, "RPBE": 0.4}, "spread_in_decades": 1.9}, {"celsius": 800, "log10_per_second": {"r²SCAN+rVV10": 2.4, "HSE06-D3(BJ)": 1.4, "rev-vdW-DF2": 3.1, "RPBE": 2.8}, "spread_in_decades": 1.7}, {"celsius": 1000, "log10_per_second": {"r²SCAN+rVV10": 4.2, "HSE06-D3(BJ)": 3.4, "rev-vdW-DF2": 4.7, "RPBE": 4.5}, "spread_in_decades": 1.3}]}, {"of": "Backwards from the path's end over the saddle.", "rates": [{"celsius": 400, "log10_per_second": {"r²SCAN+rVV10": 5.3, "HSE06-D3(BJ)": 5.0, "rev-vdW-DF2": 7.8, "RPBE": 7.5}, "spread_in_decades": 2.8}, {"celsius": 600, "log10_per_second": {"r²SCAN+rVV10": 7.0, "HSE06-D3(BJ)": 6.7, "rev-vdW-DF2": 8.9, "RPBE": 8.7}, "spread_in_decades": 2.2}, {"celsius": 800, "log10_per_second": {"r²SCAN+rVV10": 8.0, "HSE06-D3(BJ)": 7.8, "rev-vdW-DF2": 9.6, "RPBE": 9.4}, "spread_in_decades": 1.8}, {"celsius": 1000, "log10_per_second": {"r²SCAN+rVV10": 8.8, "HSE06-D3(BJ)": 8.6, "rev-vdW-DF2": 10.1, "RPBE": 10.0}, "spread_in_decades": 1.5}]}]}, "notes": ["HSE06-D3(BJ)'s exact exchange is on VASP's coarser grid (PRECFOCK = Fast). "], "states": {"about": "All of these are r²SCAN+rVV10's, unless a key names another method. An atom's number is its place in the cell, and a bonded neighbour is any atom within about 1.3 times the sum of the covalent radii, which at a saddle can be a mere contact. Energies count from the surface before the step, with any arriving gas far away. An imaginary wavenumber is from DFT's curvature along a direction that the optimiser's model gave, so its size is roughly a lower limit. Stiff vibrations are the harmonic ones above 1300 cm⁻¹, of the atoms around the reacting bonds alone. An atom's moment is that within its Voronoi cell. A slab's gap and edges are those of the whole thin slab at its k-points, surface states and underside included, so they aren't the material's own. Those points omit Γ, so they can overstate even the slab's gap, and serve only to compare states. The dipole is the whole cell's, and is positive where its positive end is on top. Bader's charges are left out where their basins were doubtful, and on a slab with covalent bonds between like atoms, where their signs can mislead. Hirshfeld's are on another scale, and are usually several times smaller. ", "in_order": [{"state": "the surface before the step", "is": "a minimum", "energy_eV": 0.0, "lengths_Å": {"H146–Ge14": 3.35, "C145–H146": 1.09}, "stiff_vibrations_per_cm": [1365, 3049, 3124], "bonded_neighbours_Å": {"Ge14": "Si30 2.45, Si26 2.46, Ge13 2.52", "C145": "H147 1.09, H146 1.09, Si27 1.92, Ge15 1.94", "H146": "C145 1.09"}, "hirshfeld_charges_e": {"Ge14": -0.06, "C145": -0.22, "H146": 0.04}, "gap_eV": {"r²SCAN+rVV10": 0.76, "HSE06-D3(BJ)": 1.12}, "band_edges_from_the_vacuum_eV": {"r²SCAN+rVV10": {"highest_filled": -5.17, "lowest_empty": -4.41}, "HSE06-D3(BJ)": {"highest_filled": -5.28, "lowest_empty": -4.16}}, "dipole_e_Å": -0.03}, {"state": "the path's start", "is": "a minimum", "energy_eV": 0.0, "lengths_Å": {"H146–Ge14": 3.34, "C145–H146": 1.09}}, {"state": "the saddle", "is": "a saddle", "energy_eV": 2.51, "lengths_Å": {"H146–Ge14": 1.67, "C145–H146": 2.1}, "angles_deg": {"C145–H146–Ge14": 146}, "imaginary_wavenumber_per_cm": 700, "stiff_vibrations_per_cm": [1301, 3051], "bonded_neighbours_Å": {"Ge14": "H146 1.67, Si26 2.37, Si30 2.39, Ge13 2.69", "C145": "H147 1.10, Si27 1.89, Ge15 1.91", "H146": "Ge14 1.67"}, "hirshfeld_charges_e": {"Ge14": 0.03, "C145": -0.26, "H146": -0.03}, "gap_eV": {"r²SCAN+rVV10": 0.54, "HSE06-D3(BJ)": 0.85}, "dipole_e_Å": -0.05}, {"state": "the path's end", "is": "a minimum", "lengths_Å": {"H146–Ge14": 1.54, "C145–H146": 4.24}, "stiff_vibrations_per_cm": [2064, 3162], "bonded_neighbours_Å": {"Ge14": "H146 1.54, Si30 2.39, Si26 2.39, Ge13 2.50", "C145": "H147 1.09, Si27 1.83, Ge15 1.87", "H146": "Ge14 1.54"}, "hirshfeld_charges_e": {"Ge14": 0.05, "C145": -0.23, "H146": -0.06}, "moments_muB": {"cell": 0.0, "Ge13": -0.59, "C145": 0.57}, "gap_eV": {"r²SCAN+rVV10": 0.64, "HSE06-D3(BJ)": 0.99}, "dipole_e_Å": -0.04}]}, "structures": {"about": "Positions in Å of the reacting groups and the atoms that hold them, with the vacuum along +z. The slab is periodic in its plane, so two bonded atoms may be printed a cell apart. The minima and saddles are r²SCAN+rVV10's.", "the path's start": "Ge13 0.92 11.53 14.59; Ge14 3.31 11.50 15.40; Ge15 8.83 11.72 14.94; Si26 3.75 9.71 13.77; Si27 7.69 9.39 13.78; Si30 3.79 13.30 13.80; C145 7.57 10.35 15.44; H146 6.56 10.74 15.58; H147 7.88 9.74 16.29", "the saddle": "Ge13 0.99 11.51 14.75; Ge14 3.66 11.44 15.08; Ge15 8.59 11.72 15.03; Si26 3.77 9.59 13.59; Si27 7.51 9.55 13.90; Si30 3.87 13.37 13.70; C145 7.15 10.55 15.45; H146 5.16 11.16 15.77; H147 7.28 9.94 16.35", "the path's end": "Ge13 0.59 11.53 14.96; Ge14 3.09 11.51 15.03; Ge15 8.90 11.77 15.01; Si26 3.74 9.61 13.73; Si27 7.69 9.42 13.71; Si30 3.79 13.40 13.75; C145 7.63 10.42 15.24; H146 3.70 11.49 16.44; H147 6.82 10.38 15.97"}, "notes_on_the_results": {"doubts": ["A further relaxation, which began with an unpaired electron on each lone dangling bond, lowered the path's end by 0.15 eV in r²SCAN+rVV10, and the values use that form. The way to it wasn't calculated, and any other state with two such bonds may be too high by about as much.", "As relaxed, the surface differs from the surface as it was built and described: it has gained 1 Si–C bond and has lost 1 Ge–C bond."]}, "run_times": ["relaxations with the learned potential PET-MAD and D3(BJ) (147 atoms): 92 s on 8 vCPUs (AMD EPYC).", "r²SCAN+rVV10 relaxation in VASP, with the learned potential PET-MAD choosing the steps, 7 runs (147 to 150 atoms): 1,255 to 9,705 s each on 32 vCPUs (AMD EPYC, Intel Xeon).", "r²SCAN+rVV10 single point in VASP, after a rough start in RPBE, 9 runs (147 atoms): 1,723 to 5,173 s each on 32 vCPUs (AMD EPYC, Intel Xeon).", "search for the step's paths with the learned potential PET-MAD and D3(BJ) (147 atoms): 752 s on 16 vCPUs (AMD EPYC).", "r²SCAN+rVV10 search for saddles and their ends in VASP, with the learned potential PET-MAD choosing the steps (147 atoms): 18,599 s on 32 vCPUs (AMD EPYC).", "rev-vdW-DF2 single point in VASP, after a rough start in RPBE, 3 runs (147 atoms): 1,019 to 2,186 s each on 16 vCPUs (AMD EPYC).", "RPBE single point in VASP, after a rough start in RPBE, 3 runs (147 atoms): 651 to 1,458 s each on 16 vCPUs (AMD EPYC).", "HSE06-D3(BJ) single point in VASP, after a rough start in RPBE, 4 runs (147 atoms): 1,074 to 3,925 s each on 32 vCPUs (AMD EPYC, Intel Xeon).", "rev-vdW-DF2 single point in VASP, after a rough start in RPBE (147 atoms): 632 s on 32 vCPUs (Intel Xeon).", "RPBE single point in VASP, after a rough start in RPBE (147 atoms): 819 s on 32 vCPUs (AMD EPYC).", "r²SCAN+rVV10 force constants by finite differences in VASP, 3 runs (147 atoms): 8,680 to 19,941 s each on 32 vCPUs (AMD EPYC).", "search for the lowest product with the learned potential PET-MAD and D3(BJ) (147 atoms): 557 s on 16 vCPUs (AMD EPYC)."]}